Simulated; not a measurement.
{"formula": "Mg2FeRh4Sn", "space_group": "P4/mmm", "property": "electric field gradients and quadrupole couplings", "method": {"name": "r²SCAN", "program": "dft", "known_error": "In our tests on 74 crystals, none a known magnet or with a U, 83 quadrupole couplings lay typically 10% from the measured ones, but small ones can be far off, and in four salts with nearly degenerate d orbitals Fe's Mössbauer splittings were mostly 1.6 to 3 times too large."}, "notes": ["The gradients are for atoms at rest. Vzz is the tensor's principal value of largest size. A coupling is the size of eQVzz/h, for the isotope's tabulated quadrupole moment Q (Stone, IAEA, INDC(NDS)-0833, 2021). A site's number counts its element's sites in the structure's order.", "Spin–orbit coupling is left out, which can move the gradients at and beside Sn. In our tests it moved some heavy elements' by next to nothing, and Bi's in Bi₂Se₃ by over half.", "The gradients are those of the magnetic state, whose order, uneven filling of the orbitals or slight distortion can give a site a gradient or an asymmetry that the structure's symmetry forbids. Where it makes a site's atoms differ, the largest is given. An NQR line leaves out the hyperfine field of that order, which would split it.", "The remaining notes are on the crystal's structure and ground state.", "r²SCAN puts the magnetic metals Cr, Fe and Co too low in energy beside many of their compounds, so one that has been made can seem unstable, most of all where that element is among its competing phases.", "r²SCAN can give a metal moments that are too large, or that the real one lacks, and can choose the wrong order."], "caution": "Some of these results are doubtful; see the notes after them.", "values": {"sites": {"Mg1": {"Vzz_1e21_V_per_m2": -0.52, "asymmetry": 0.0, "Vzz_axis": "along c", "isotope": "25Mg", "quadrupole_coupling_size_MHz": 2.5, "highest_NQR_line_MHz": 0.75}, "Mg2": {"Vzz_1e21_V_per_m2": 0.53, "asymmetry": 0.0, "Vzz_axis": "along c", "isotope": "25Mg", "quadrupole_coupling_size_MHz": 2.57, "highest_NQR_line_MHz": 0.77}, "Fe": {"Vzz_1e21_V_per_m2": 0.24, "asymmetry": 0.0}, "Rh": {"Vzz_1e21_V_per_m2": 0.92, "asymmetry": 0.86}, "Sn": {"Vzz_1e21_V_per_m2": 0.92, "asymmetry": 0.0}}}, "structure": {"cell": {"a": 4.359, "c": 6.186}, "sites": [["Mg", "1a", 0, 0, 0], ["Mg", "1d", 0.5, 0.5, 0.5], ["Fe", "1b", 0, 0, 0.5], ["Rh", "4i", 0, 0.5, 0.2581], ["Sn", "1c", 0.5, 0.5, 0]], "relaxed_in": "r²SCAN", "starting_structure": "a calculated one from the Open Quantum Materials Database"}, "ground_state": {"method": "r²SCAN", "program": "dft", "energy_above_hull_meV_per_atom": 24, "magnetic_order": "ferromagnetic"}, "notes_on_the_results": {"notes": ["At Fe, Rh and Sn, a coarser mesh of k-points may change the gradient by up to a quarter, or by 0.04 × 10²¹ V/m² where it is small.", "Where the asymmetry is near 1, Vzz's sign and axis say little."]}, "run_times": {"this_property": ["r²SCAN single point with electric field gradients, 2 runs (8 atoms, spin-polarised): 32 s (1,694 k-points) and 49 s (3,380 k-points) on 16 vCPUs (AMD EPYC)."]}}